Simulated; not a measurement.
{"formula": "Tl2AcNpSe4", "space_group": "P2/m", "property": "altermagnetism and spin splitting", "method": {"name": "r²SCAN+rVV10", "program": "dft", "known_error": "Its classing of a given order agreed with a second analysis for all 137 antiferromagnets in our tests, so it is as sure as the calculated order and structure."}, "notes": ["The values leave out spin–orbit coupling.", "The remaining notes are on the crystal's structure and ground state.", "A partly filled 5f shell has several states in r²SCAN, and a calculation can end in one that is up to 0.1 eV per atom above the lowest, with another gap and another ranking of the magnetic orders.", "The moments on neptunium are the spins alone, without the orbital moment, which opposes the spin and is usually as large or larger. The real moments on neptunium, and their order, may be quite different, or they may vanish.", "r²SCAN puts the filled 5f levels of neptunium too high and the empty ones too low, so the real gap may be much wider than r²SCAN's.", "With spin–orbit coupling a gap in r²SCAN+rVV10 is usually too narrow, so it needn't be nearer the real one than the gap without.", "r²SCAN+rVV10 can choose the wrong magnetic order, or give one to a crystal that really has none."], "structure": {"cell": {"a": 7.641, "b": 4.406, "c": 8.014, "beta": 108.48}, "sites": [["Tl", "1a", 0, 0, 0], ["Tl", "1e", 0.5, 0.5, 0], ["Ac", "1f", 0, 0.5, 0.5], ["Np", "1g", 0.5, 0, 0.5], ["Se", "2m", 0.2522, 0, 0.7186], ["Se", "2n", 0.2744, 0.5, 0.2877]], "relaxed_in": "r²SCAN+rVV10", "starting_structure": "a calculated one from the Alexandria database"}, "values": {"is_altermagnet": false, "largest_spin_moment_within_a_sphere_μB": 3.73}, "ground_state": {"method": "r²SCAN+rVV10", "program": "dft", "energy_above_hull_meV_per_atom": 25, "magnetic_order": "antiferromagnetic"}, "notes_on_the_results": {"notes": ["In the calculated order, spins are parallel out to 4.41 Å, and opposed in all of the Np–Np pairs at 7.64 Å and in all at 8.01 Å. The real crystal's pattern can be another.", "It isn't an altermagnet, since a translation takes one spin's atoms to the other's, which makes the two spins' bands the same at every k-point. None of the orders that were searched is one."]}}